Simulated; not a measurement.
{"formula": "Hg2CdS3", "space_group": "Cmc2_1", "property": "band gap", "method": {"name": "HSE06, without phonons or spin–orbit coupling, but for the values that name the coupling", "program": "dft", "known_error": "In our tests on 150 semiconductors to which it gave 1 to 4 eV, HSE06 missed the measured gap by 0.3 eV on average, and was up to about 1 eV too narrow in ionic ones."}, "notes": ["The change that spin–orbit coupling makes to the gap is from HSE06 made self-consistent with it."], "structure": {"cell": {"a": 12.475, "b": 7.204, "c": 6.789}, "sites": [["Hg", "8b", 0.1667, 0.1674, 0], ["Cd", "4a", 0, 0.3338, 0.4987], ["S", "4a", 0, 0.3359, 0.1254], ["S", "8b", 0.1655, 0.1673, 0.6227]], "relaxed_in": "r²SCAN+rVV10", "starting_structure": "a calculated one from the Alexandria database"}, "values": {"band_gap_eV": 1.03, "gap_type": "direct", "valence_top_at": "Γ", "conduction_bottom_at": "Γ", "least_direct_gap_eV": 1.03, "band_gap_with_spin_orbit_eV": 1.02, "least_direct_gap_with_spin_orbit_eV": 1.02}, "ground_state": {"method": "r²SCAN+rVV10", "program": "dft", "energy_above_hull_meV_per_atom": 32, "band_gap_eV": 0.41, "band_gap_with_spin_orbit_eV": 0.37, "magnetic_order": "none"}, "notes_on_the_results": {"notes": ["The coupling changes the ground state's gap, and its direct gaps on average, by so little that the bands are taken not to be inverted by it."]}, "run_times": {"this_property": ["HSE06 single point, 3 runs (12 atoms): from 18 s (3×3×3 k-mesh) to 36 s (64 k-points) on 16 vCPUs (AMD EPYC), summing to 77 s.", "HSE06+SOC single point (12 atoms, 36 k-points): 2.6 min on 16 vCPUs (AMD EPYC).", "Together these used 62 vCPU-minutes."]}}